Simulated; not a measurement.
{"formula": "TaNb2W", "space_group": "P4/mmm", "property": "electric field gradients and quadrupole couplings", "method": {"name": "r²SCAN", "program": "our DFT code", "known_error": "In our tests on 74 crystals, 83 quadrupole couplings of various elements lay typically 10% from the measured ones, and within 25% four times in five, though small ones can be far off."}, "notes": ["The gradients are for atoms at rest. Vzz is the tensor's principal value of largest size. A coupling is the size of eQVzz/h, for the isotope's tabulated quadrupole moment Q (Stone, IAEA, INDC(NDS)-0833, 2021).", "Spin–orbit coupling is left out, which can move the gradients at and beside Ta and W. In our tests it moved some heavy elements' by next to nothing, and Bi's in Bi₂Se₃ by over half.", "We haven't compared a gradient at W with measurement, so the known error doesn't cover it."], "caution": "Some of these results are doubtful; see the notes after them.", "values": {"sites": {"Ta": {"Vzz_1e21_V_per_m2": 2.65, "asymmetry": 0.0, "isotope": "181Ta", "quadrupole_coupling_size_MHz": 203, "highest_NQR_line_MHz": 43.5}, "Nb": {"Vzz_1e21_V_per_m2": 0.42, "asymmetry": 0.0, "Vzz_axis": "along c", "isotope": "93Nb", "quadrupole_coupling_size_MHz": 3.23, "highest_NQR_line_MHz": 0.539}, "W": {"Vzz_1e21_V_per_m2": -3.06, "asymmetry": 0.0}}}, "structure": {"cell": {"a": 3.255, "c": 6.571}, "sites": [["Ta", "1a", 0, 0, 0], ["Nb", "2h", 0.5, 0.5, 0.2583], ["W", "1b", 0, 0, 0.5]], "relaxed_in": "r²SCAN", "starting_structure": "a calculated one from the Alexandria database"}, "ground_state": {"method": "r²SCAN", "program": "our DFT code", "energy_above_hull_meV_per_atom": 41, "magnetic_order": "none"}, "repeats": [{"of": "a calculation of field gradients", "report": ["Electric field gradients at Nb, by VASP in r²SCAN, for the crystal at rest. Vzz is the tensor's principal value of largest size, in 10²¹ V/m², and η its asymmetry. C_Q is the size of eQVzz/h, for ⁹³Nb, which has spin 9/2 and Q = −320 mb. Every atom is held where it was in our DFT code's calculation of the field gradients.", "Nb: Vzz = +0.45 along c and η = 0, so ⁹³Nb has C_Q = 3.47 MHz and its highest NQR line at 0.578 MHz.", "Vzz at other sites: Ta +2.92, W −2.91.", "Spin–orbit coupling is left out, which can move the gradients at and beside Ta and W.", "In our tests in r²SCAN, gradients of under 10²¹ V/m² differed between the two codes by 0.09 × 10²¹ or more at one site in ten.", "The number of sites follows from the structure, which the repeat holds, so it isn't checked."]}], "notes_on_the_results": {"notes": ["By Löwdin's projections, Nb's d orbitals hold 4.39 electrons, and dxy + dx²−y² − (dxz + dyz)/2 − dz² is −0.01, with z along the axis of Vzz. These counts move charge from anions to cations, so they compare only between sites with like neighbours, and to about 0.03 electron. A positive imbalance makes Vzz more positive, but uneven p orbitals, which aren't counted, often outweigh it.", "At Ta and W, a coarser mesh of k-points may change the gradient by up to a quarter, or by 0.04 × 10²¹ V/m² where it is small.", "The remaining notes are on the crystal's structure and ground state.", "Another structure of this formula, one from OQMD in space group F-43m, lies 21 meV per atom below the crystal."]}, "run_times": {"this_property": ["Our DFT code, r²SCAN single point with electric field gradients (4 atoms, 13,824 k-points): 16 s on 16 vCPUs (Intel Xeon).", "Our DFT code, r²SCAN single point with electric field gradients (4 atoms, 5,776 k-points): 15 s on 4 vCPUs (Intel Xeon).", "Our DFT code, r²SCAN single point (4 atoms, 2,800 k-points): 13 s on 4 vCPUs (Intel Xeon).", "Together these used 6.1 vCPU-minutes."]}}